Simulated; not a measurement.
{"formula": "SrWON2", "space_group": "Pmc2_1", "property": "band gap", "method": {"name": "HSE06, without phonons or spin–orbit coupling, but for the values that name the coupling", "program": "dft", "known_error": "In our tests on 150 semiconductors to which it gave 1 to 4 eV, HSE06 missed the measured gap by 0.3 eV on average, and was up to about 1 eV too narrow in ionic ones."}, "notes": ["HSE06's band edges were sought on its k-mesh, at points where the ground state's bands lie at or near their edges, and where its own levels pointed to a narrower gap. So a place that symmetry doesn't fix is usually taken from those bands, and is only rough.", "The change that spin–orbit coupling makes to the gap is from HSE06 made self-consistent with it.", "Coordinates of k are in the reciprocal axes of the conventional cell."], "values": {"band_gap_eV": 1.18, "gap_type": "indirect", "valence_top_at": "zone-boundary point k = (0.5, 0, 0)", "conduction_bottom_at": "Γ", "least_direct_gap_eV": 1.98, "least_direct_gap_at": "near k = (0.5, 0.19, 0)", "band_gap_with_spin_orbit_eV": 1.16, "least_direct_gap_with_spin_orbit_eV": 1.84}, "structure": {"cell": {"a": 3.885, "b": 5.75, "c": 5.808}, "sites": [["Sr", "2a", 0, 0.2293, 0], ["W", "2b", 0.5, 0.2732, 0.4899], ["O", "2b", 0.5, -0.0063, 0.3125], ["N", "2a", 0, 0.2454, 0.5448], ["N", "2b", 0.5, 0.5124, 0.7653]], "relaxed_in": "r²SCAN", "starting_structure": "a calculated one from the Open Quantum Materials Database"}, "ground_state": {"method": "r²SCAN", "program": "dft", "energy_above_hull_meV_per_atom": 30, "band_gap_eV": 0.65, "band_gap_with_spin_orbit_eV": 0.63, "magnetic_order": "none"}, "notes_on_the_results": {"notes": ["The remaining notes are on the crystal's structure and ground state.", "The crystal lies 30 meV per atom above another structure of this formula, one from OQMD in space group P1."]}, "run_times": {"this_property": ["HSE06 single point with band energies, 2 runs (10 atoms): 9 s (45 k-points, bands at 2 k-points) and 29 s (128 k-points, bands at 3 k-points) on 16 vCPUs (Intel Xeon).", "HSE06+SOC single point with band energies (10 atoms, 45 k-points, bands at 2 k-points): 69 s on 16 vCPUs (Intel Xeon).", "Together these used 29 vCPU-minutes."]}}